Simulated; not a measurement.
{"formula": "YF3", "space_group": "Pnma", "property": "spin–orbit splittings at the band edges", "method": {"name": "r²SCAN with spin–orbit coupling", "program": "dft", "known_error": "In our tests on 11 semiconductors with no atom heavier than tellurium, r²SCAN's split-off energies were typically 5% under the measured ones (in Carrier and Wei, arXiv:cond-mat/0403409), while its gaps are usually too narrow, and its spin splittings have had only one test against measurement (Sakano et al., arXiv:1205.3005)."}, "notes": ["The bands, and so the gap, were made self-consistent with spin–orbit coupling, with no atom moved.", "The crystal has an inversion, which with time reversal keeps every level twofold, so no band's spins are split.", "Coordinates of k are in the reciprocal axes of the conventional cell.", "The remaining notes are on the crystal's structure and ground state.", "The gap of a halide in r²SCAN is typically 25 to 35% too narrow, by our tests."], "values": {"r²SCAN_gap_without_the_coupling_eV": 8.67, "r²SCAN_gap_with_the_coupling_eV": 8.67, "valence_top_at": "near k = (0, 0, 0.47)", "conduction_bottom_at": "near k = (0, 0, 0.47)", "valence_spin_splitting_meV": 0, "valence_spin_splitting_coefficient_α_eV_Å": 0, "conduction_spin_splitting_meV": 0, "conduction_spin_splitting_coefficient_α_eV_Å": 0}, "structure": {"cell": {"a": 6.376, "b": 6.863, "c": 4.377}, "sites": [["Y", "4c", 0.1311, 0.25, 0.062], ["F", "4c", 0.4774, 0.25, 0.9118], ["F", "8d", 0.1653, 0.5632, 0.8796]], "relaxed_in": "r²SCAN", "starting_structure": "a measured one from the Crystallography Open Database"}, "ground_state": {"method": "r²SCAN", "program": "dft", "energy_above_hull_meV_per_atom": 0, "magnetic_order": "none"}, "notes_on_the_results": {"notes": ["Without the coupling, neither edge is a threefold level that lies clear of the other bands, so no split-off energy is given."]}, "run_times": {"this_property": ["r²SCAN+SOC single point with band energies (16 atoms, 48 k-points, with a search for the band edges): 2.4 min on 16 vCPUs (AMD EPYC)."]}}